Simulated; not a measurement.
{"material": "amorphous SiO₂/largely crystalline HfO₂ with an oxide layer of 50% La and 50% Nb, at 10.9×10¹⁴ cations/cm²", "family": "thinner and thicker dipole layers between amorphous silica and largely crystalline hafnia", "design": {"dopant": "La", "codopant": "Nb", "share": 50, "cations": 12}, "added_cations_1e14_per_cm2": {"La": 5.44, "Nb": 5.44}, "method": "Learned potentials made this structure. NEP89 quenched the two films, and PET-MAD relaxed them, and then, with every mass set to 25 u, melted the middle of the stack at 5000 K, held it at 3200 K for 4.5 ps, cooled it to 1400 K in 9 ps and then to 100 K, and relaxed it. r²SCAN at 500 eV (PAW, Γ point, dipole correction) then relaxed it for up to 12 steps, towards 0.12 eV/Å. Atoms tagged 0 stayed where the potentials put them, and those tagged 2 moved as one body. The undoped stacks' and crystalline oxides' values were calculated beforehand in the DFT code, with the same PAW files. A threshold shift is the vacuum step of a blank, which is the same stack with a layer of HfO₂, less this stack's. The blank's layer has as many cations as this one. What HSE06 adds to the blank is taken from a blank with eight. No cell was tested for whether bonds still join the silica to the hafnia.", "check_against_measurements": "At this dose the method failed its check. With La, Al and Y, mean shifts from the blank were 0.37 V off, where predicting no shift gives 0.29, though the three came out in the measured order. From the stack with no layer, which wasn't the check's zero, they were 0.20 V off. The measured values were interpolated or scaled from other doses, and the other elements and quantities are unchecked at this one. Measured with La alone, in other stacks: −55 mV for each 10¹⁴/cm² (Suarez-Segovia et al., IEEE Electron Device Letters), and −0.35 V from a cap of unknown dose (Sato et al., VLSI Symposium 2008). No measured shift was compared for Nb.", "limits": "There is no silicon channel, gate metal or fixed charge, and the layer was put at the interface by hand. The potentials have no explicit long-range electrostatics. PET-MAD's energies favour large dipoles more than r²SCAN's do, so it probably exaggerates differences between layers. The slab's free faces can set its gap. The melt's height is fixed by an assumed volume for each oxide, which the added thickness mostly repeats.", "note": "This is one small glass. Its step scatters from glass to glass by 0.6 to 1.2 V, depending on the layer, so only the mean of many is a prediction. A state's shares are as the DFT code divides it among the atoms, and another division would give other shares.", "zero_of_the_shifts": "The blank only adds HfO₂ to HfO₂, which should shift nothing, yet its vacuum step lies 0.41 ± 0.05 V from that of the stack with no layer, for an unknown cause. So the zero of these shifts is unsure by about that much, and those from the blank were mostly more negative than the measured ones.", "threshold_shift_of_all_cells_V": {"mean": -0.447, "standard_error": 0.075, "cells": 128, "mean_from_the_stack_with_no_layer": -0.037}, "r2SCAN": {"vacuum_step_hafnia_less_silica_eV": -0.895, "slab_gap_eV": 3.498, "highest_filled_state_shares": {"O": 0.94, "Si": 0.0, "Hf": 0.01, "La": 0.04, "Nb": 0.01}, "lowest_empty_state_shares": {"O": 0.33, "Si": 0.02, "Hf": 0.01, "La": 0.04, "Nb": 0.6}, "threshold_shift_V": -0.362, "largest_force_left_eV_per_angstrom": 0.071, "dopants": {"La": {"effective_coordination_number": 5.76, "oxygen_bond_angstrom": 2.457, "share_of_its_oxygens_on_Si": 0.14, "share_of_its_oxygens_on_Hf": 0.46}, "Nb": {"effective_coordination_number": 4.67, "oxygen_bond_angstrom": 1.921, "share_of_its_oxygens_on_Si": 0.18, "share_of_its_oxygens_on_Hf": 0.43}}, "Si_O_Si_bridges": 45, "oxygens_on_one_Si": 6, "O_O_bonds": 0}, "HSE06_on_that_structure": {"vacuum_step_hafnia_less_silica_eV": -0.985, "slab_gap_eV": 4.535}, "structure_from_the_learned_potentials": {"cell_angstrom": [10.5, 10.5, 31.0], "elements": "O Si Si O O Si Si O O Si O O Si O O O O O Si O O O O O O O O O Si O O Si O O O Si Si O O O Si O O O Si O O Si O O Si Si Si O Si O O O O Si O O Si Si Si O Si Si O O O O Hf Hf O Hf Hf O O O Hf Hf O O O O O O O O O O Hf O O O Hf Hf Hf O O O O O O Hf O Hf O O O O O O O O O Hf Hf Hf O O O Hf O O O Hf O O Hf Hf Hf O O Hf O O Hf O O Hf O Hf O O O O O O O La La O O O O Nb O O O La O O Nb Nb La O O La O Nb Nb O Nb La O O O O", "tags": "100010111110100100110000101010101110111100001000010111000110101000100110121112112212122212122221121221112221121211222221211111121211212222111122111111111111111111111111111111111111", "positions_angstrom": [[10.204, 0.106, 9.865], [2.773, 7.508, 6.028], [5.548, 6.995, 6.832], [3.584, 1.217, 7.773], [2.462, 1.515, 10.26], [3.217, 6.475, 8.538], [10.208, 5.238, 10.555], [2.555, 3.216, 12.278], [3.641, 9.848, 9.804], [2.623, 7.263, 13.204], [8.137, 2.383, 9.431], [2.497, 7.604, 7.627], [2.294, 1.674, 11.854], [8.548, 8.969, 5.87], [0.393, 4.509, 6.607], [8.937, 7.508, 13.579], [6.854, 7.806, 7.344], [10.115, 5.268, 8.97], [3.715, 0.968, 9.362], [7.861, 8.55, 11.309], [9.142, 8.653, 8.44], [6.147, 5.694, 6.07], [2.276, 0.732, 5.64], [8.913, 0.657, 7.407], [1.254, 4.903, 10.858], [10.33, 0.14, 5.263], [8.637, 0.454, 11.825], [8.212, 4.478, 7.314], [10.189, 0.079, 11.483], [4.796, 1.503, 5.49], [9.176, 4.126, 11.084], [2.027, 4.667, 6.56], [3.15, 7.066, 10.028], [10.328, 9.07, 12.082], [4.926, 2.028, 9.756], [0.05, 9.358, 8.861], [5.198, 3.651, 9.519], [0.749, 1.129, 12.164], [9.819, 10.375, 14.415], [2.848, 8.499, 12.055], [6.69, 4.342, 6.771], [7.545, 0.778, 5.147], [4.416, 7.71, 5.876], [2.776, 3.269, 6.151], [7.376, 10.1, 11.095], [5.593, 3.934, 7.913], [2.401, 5.958, 5.592], [9.656, 5.201, 7.422], [9.346, 6.672, 6.811], [6.035, 0.016, 11.874], [8.824, 0.057, 5.875], [2.738, 4.634, 11.444], [9.163, 7.871, 12.024], [1.186, 8.634, 9.807], [1.202, 10.078, 5.968], [2.55, 5.073, 8.049], [4.798, 6.534, 8.192], [9.743, 6.662, 11.154], [3.902, 4.398, 10.277], [6.364, 1.635, 5.904], [6.514, 4.195, 10.287], [6.475, 1.238, 7.486], [7.796, 3.306, 10.778], [3.366, 1.736, 6.258], [7.773, 1.135, 8.469], [0.888, 9.844, 7.558], [2.707, 8.591, 10.411], [8.456, 7.984, 7.136], [6.737, 3.186, 5.659], [3.034, 5.824, 12.505], [7.326, 10.458, 9.529], [1.851, 8.677, 5.374], [4.482, 1.134, 21.809], [4.582, 2.202, 25.427], [1.361, 8.422, 20.837], [7.958, 1.249, 21.899], [9.819, 4.168, 20.021], [2.831, 1.054, 25.852], [1.52, 6.59, 16.472], [6.468, 9.487, 18.449], [2.829, 10.12, 24.324], [6.334, 10.118, 24.322], [9.611, 9.024, 18.573], [4.582, 3.455, 23.846], [6.369, 5.125, 22.228], [6.334, 8.746, 25.792], [9.832, 8.745, 25.804], [8.093, 8.707, 23.841], [8.034, 5.232, 20.074], [2.83, 6.307, 25.853], [6.379, 7.638, 21.979], [4.582, 0.731, 24.037], [9.829, 4.865, 24.328], [8.081, 5.983, 24.033], [6.333, 1.054, 25.85], [3.087, 2.322, 21.162], [8.059, 6.591, 21.583], [4.581, 7.453, 25.424], [2.906, 9.255, 19.788], [1.074, 8.707, 23.841], [8.084, 3.457, 23.844], [4.389, 8.087, 20.53], [6.287, 10.368, 22.238], [9.424, 3.336, 15.163], [1.081, 0.734, 24.035], [2.828, 4.866, 24.331], [4.58, 5.98, 24.038], [1.331, 1.472, 21.845], [8.402, 2.926, 20.987], [6.333, 3.495, 25.799], [2.814, 10.472, 22.258], [8.084, 0.734, 24.032], [3.445, 1.893, 16.791], [8.093, 10.396, 20.475], [1.08, 3.456, 23.848], [2.827, 8.746, 25.792], [6.331, 6.305, 25.851], [8.084, 2.201, 25.426], [6.331, 4.867, 24.328], [2.846, 8.212, 16.596], [4.583, 8.706, 23.841], [4.613, 0.097, 20.11], [2.807, 5.932, 22.17], [6.538, 3.824, 20.541], [9.413, 7.991, 16.156], [5.163, 5.387, 20.018], [0.699, 3.042, 20.864], [8.083, 7.453, 25.424], [5.694, 8.628, 13.529], [9.827, 3.493, 25.802], [10.038, 9.506, 20.455], [0.928, 6.708, 21.849], [1.078, 7.454, 25.425], [6.123, 2.31, 21.787], [9.828, 6.301, 25.853], [9.832, 10.115, 24.326], [9.831, 1.05, 25.853], [1.079, 5.982, 24.037], [4.728, 6.411, 21.665], [1.24, 0.345, 20.079], [2.904, 4.583, 18.18], [6.262, 9.159, 20.53], [2.831, 3.496, 25.803], [1.081, 2.2, 25.43], [5.93, 1.036, 14.49], [6.847, 8.784, 16.061], [0.757, 5.828, 20.057], [7.851, 4.032, 17.093], [6.5, 6.016, 15.105], [3.558, 7.438, 14.53], [9.614, 7.906, 21.657], [5.594, 5.035, 17.701], [1.982, 1.026, 15.281], [7.661, 7.818, 19.846], [5.894, 3.048, 18.833], [4.654, 7.259, 16.806], [0.56, 1.877, 16.76], [9.116, 2.59, 17.027], [1.415, 9.282, 15.594], [1.088, 7.368, 13.709], [7.604, 6.602, 17.562], [5.398, 0.667, 17.092], [7.932, 1.269, 16.549], [7.384, 2.684, 12.174], [5.661, 7.63, 15.191], [10.319, 8.642, 14.68], [1.942, 2.317, 18.587], [3.152, 9.841, 17.863], [3.257, 0.815, 12.867], [8.84, 5.61, 15.712], [9.812, 5.346, 22.152], [7.942, 8.372, 17.863], [4.928, 10.361, 13.529], [10.495, 4.705, 17.963], [1.565, 5.822, 18.178], [8.193, 1.694, 13.995], [9.638, 2.485, 18.831], [4.084, 9.911, 15.26], [2.45, 7.556, 18.593], [9.945, 0.424, 22.153]]}, "structure_after_r2SCAN": {"cell_angstrom": [10.5, 10.5, 31.0], "elements": "O Si Si O O Si Si O O Si O O Si O O O O O Si O O O O O O O O O Si O O Si O O O Si Si O O O Si O O O Si O O Si O O Si Si Si O Si O O O O Si O O Si Si Si O Si Si O O O O Hf Hf O Hf Hf O O O Hf Hf O O O O O O O O O O Hf O O O Hf Hf Hf O O O O O O Hf O Hf O O O O O O O O O Hf Hf Hf O O O Hf O O O Hf O O Hf Hf Hf O O Hf O O Hf O O Hf O Hf O O O O O O O La La O O O O Nb O O O La O O Nb Nb La O O La O Nb Nb O Nb La O O O O", "tags": "100010111110100100110000101010101110111100001000010111000110101000100110121112112212122212122221121221112221121211222221211111121211212222111122111111111111111111111111111111111111", "positions_angstrom": [[10.21, 0.123, 9.834], [2.773, 7.508, 6.028], [5.548, 6.995, 6.832], [3.584, 1.217, 7.773], [2.434, 1.539, 10.209], [3.217, 6.475, 8.538], [10.189, 5.246, 10.551], [2.496, 3.222, 12.238], [3.631, 9.861, 9.794], [2.574, 7.252, 13.14], [8.137, 2.385, 9.421], [2.497, 7.604, 7.627], [2.25, 1.684, 11.8], [8.548, 8.969, 5.87], [0.393, 4.509, 6.607], [8.866, 7.477, 13.506], [6.854, 7.806, 7.344], [10.115, 5.268, 8.97], [3.712, 0.979, 9.36], [7.799, 8.558, 11.266], [9.142, 8.653, 8.44], [6.147, 5.694, 6.07], [2.276, 0.732, 5.64], [8.913, 0.657, 7.407], [1.24, 4.951, 10.851], [10.33, 0.14, 5.263], [8.601, 0.466, 11.759], [8.212, 4.478, 7.314], [10.15, 0.083, 11.45], [4.796, 1.503, 5.49], [9.177, 4.119, 11.081], [2.027, 4.667, 6.56], [3.154, 7.076, 10.018], [10.272, 9.065, 12.023], [4.92, 2.037, 9.757], [0.05, 9.358, 8.861], [5.197, 3.659, 9.52], [0.717, 1.129, 12.119], [9.744, 10.336, 14.321], [2.824, 8.509, 12.028], [6.69, 4.342, 6.771], [7.545, 0.778, 5.147], [4.416, 7.71, 5.876], [2.776, 3.269, 6.151], [7.331, 10.11, 11.066], [5.593, 3.934, 7.913], [2.401, 5.958, 5.592], [9.656, 5.201, 7.422], [9.346, 6.672, 6.811], [6.009, 0.058, 11.849], [8.824, 0.057, 5.875], [2.72, 4.639, 11.42], [9.1, 7.871, 11.967], [1.181, 8.626, 9.794], [1.202, 10.078, 5.968], [2.55, 5.073, 8.049], [4.798, 6.534, 8.192], [9.679, 6.671, 11.09], [3.889, 4.4, 10.26], [6.364, 1.635, 5.904], [6.521, 4.22, 10.258], [6.475, 1.238, 7.486], [7.788, 3.317, 10.764], [3.366, 1.736, 6.258], [7.773, 1.135, 8.469], [0.888, 9.844, 7.558], [2.702, 8.598, 10.394], [8.456, 7.984, 7.136], [6.737, 3.186, 5.659], [3.048, 5.819, 12.47], [7.302, 10.452, 9.496], [1.851, 8.677, 5.374], [4.397, 1.175, 21.566], [4.478, 2.257, 25.191], [1.262, 8.473, 20.65], [7.856, 1.287, 21.662], [9.737, 4.236, 19.837], [2.727, 1.108, 25.616], [1.482, 6.67, 16.273], [6.384, 9.471, 18.235], [2.725, 10.174, 24.088], [6.23, 10.173, 24.086], [9.554, 9.047, 18.378], [4.477, 3.51, 23.61], [6.261, 5.157, 21.992], [6.23, 8.8, 25.556], [9.728, 8.799, 25.568], [7.988, 8.762, 23.605], [7.945, 5.273, 19.87], [2.725, 6.361, 25.617], [6.267, 7.668, 21.759], [4.478, 0.785, 23.801], [9.725, 4.919, 24.092], [7.977, 6.038, 23.797], [6.228, 1.108, 25.614], [2.988, 2.324, 20.87], [7.96, 6.635, 21.374], [4.477, 7.507, 25.188], [2.792, 9.317, 19.606], [0.969, 8.761, 23.605], [7.98, 3.512, 23.608], [4.288, 8.133, 20.31], [6.184, 10.408, 22.0], [9.295, 3.328, 15.006], [0.976, 0.788, 23.799], [2.724, 4.921, 24.095], [4.476, 6.035, 23.802], [1.218, 1.506, 21.62], [8.302, 2.958, 20.751], [6.229, 3.549, 25.563], [2.727, 10.518, 22.017], [7.98, 0.788, 23.796], [3.401, 2.01, 16.636], [7.992, 10.457, 20.236], [0.976, 3.51, 23.612], [2.723, 8.8, 25.556], [6.227, 6.36, 25.615], [7.98, 2.255, 25.19], [6.227, 4.922, 24.092], [2.818, 8.283, 16.464], [4.478, 8.76, 23.605], [4.552, 0.146, 19.861], [2.711, 5.967, 21.944], [6.454, 3.863, 20.311], [9.395, 7.948, 16.056], [5.078, 5.418, 19.772], [0.62, 3.11, 20.697], [7.979, 7.507, 25.188], [5.606, 8.624, 13.41], [9.723, 3.547, 25.566], [9.927, 9.532, 20.251], [0.829, 6.759, 21.63], [0.974, 7.508, 25.189], [6.022, 2.362, 21.564], [9.724, 6.356, 25.617], [9.728, 10.169, 24.09], [9.727, 1.104, 25.617], [0.975, 6.036, 23.801], [4.626, 6.443, 21.413], [1.107, 0.388, 19.875], [2.802, 4.66, 17.968], [6.168, 9.178, 20.302], [2.727, 3.55, 25.567], [0.976, 2.254, 25.194], [5.841, 1.058, 14.457], [6.86, 8.753, 15.857], [0.658, 5.891, 19.842], [7.748, 4.038, 16.955], [6.346, 5.962, 14.983], [3.507, 7.435, 14.455], [9.523, 7.943, 21.479], [5.449, 5.026, 17.452], [1.931, 1.054, 15.186], [7.62, 7.864, 19.669], [5.765, 3.022, 18.63], [4.618, 7.319, 16.712], [0.495, 1.949, 16.581], [9.054, 2.625, 16.883], [1.396, 9.299, 15.396], [1.026, 7.319, 13.579], [7.512, 6.609, 17.394], [5.336, 0.814, 17.094], [7.884, 1.273, 16.477], [7.339, 2.702, 12.143], [5.599, 7.632, 15.067], [10.286, 8.614, 14.585], [1.886, 2.4, 18.439], [3.007, 9.962, 17.695], [3.221, 0.822, 12.786], [8.717, 5.598, 15.517], [9.711, 5.38, 21.93], [7.887, 8.367, 17.667], [4.862, 10.363, 13.489], [10.384, 4.794, 17.738], [1.456, 5.896, 17.96], [8.095, 1.606, 13.936], [9.631, 2.553, 18.666], [4.046, 9.876, 15.189], [2.349, 7.634, 18.419], [9.836, 0.466, 21.938]]}, "run_times": ["melt and quench of 2 cells with the learned potential PET-MAD, 64 runs (180 atoms): 2,250 to 5,180 s each on 4 vCPUs (AMD EPYC, Intel Xeon).", "r²SCAN relaxation, 128 runs (180 atoms): 137 to 967 s each on 16 vCPUs (AMD EPYC, Intel Xeon).", "HSE06 single point, 4 runs (180 atoms): 591 to 1,078 s each on 16 vCPUs (AMD EPYC, Intel Xeon)."]}